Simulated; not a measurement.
{"series": "The cleavage of rock-salt ZrN", "what_changes": "the plane", "about": "These values are gathered from the members' own records, and the series may have further members that aren't given here. A pair of members is compared in the methods that have both. The methods disagree on it if two put it in opposite orders, each by more than any stated margin, and it's otherwise too close to tell if one is within that margin. Signs are counted likewise. A percentage is null where the mean size is within the margin. Agreement between methods doesn't show that they're right.", "quantities": [{"quantity": "the lowest relaxed work of separation, in J/m²", "methods_and_checks": ["The work of separation is the energy to part the crystal at a cut, per unit area, and so is the sum of the two new faces' energies. The rigid one moves the two sides apart with no atom relaxed, and the traction is its slope with the opening. r²SCAN relaxed a member in VASP 6.6.1 (a patched build), and any other functional is a single point on its structures, strained to its own lattice but for HSE06 and r²SCAN+rVV10. The main method missed its check against published measurements, most of them taken from abstracts or at second hand: Griffith's toughness was off by 64% (1.3 MPa√m) at the median of 12 measured planes of metallic crystals, and too low in 9, as plastic flow adds to the real one, and the order was right in 60% of the pairs whose measurements differ by over 30%. The plane of lowest toughness was one that is seen to cleave most readily in 36 of 47 crystals."], "members": [{"member": "(1 1 1)", "note": "r²SCAN gave the host's atoms at the faces moments of up to 0.36 μB, though the crystal isn't a magnet. It tends to overstate metals' magnetism. From either of two starts, a single point for PBEsol's value kept under half the moments of the state that it repeats, so it may be another magnetic state's.", "r2SCAN": 5.16, "PBEsol": 5.56, "RPBE": 4.2, "r2SCAN+rVV10": 5.78}, {"member": "(1 0 0)", "r2SCAN": 3.18, "PBEsol": 3.26, "RPBE": 2.41, "r2SCAN+rVV10": 3.74}, {"member": "(1 1 0)", "note": "From either of two starts, a single point for PBEsol's value kept under half the moments of the state that it repeats, so it may be another magnetic state's. r²SCAN gave the host's atoms at the faces moments of up to 0.25 μB, though the crystal isn't a magnet. It tends to overstate metals' magnetism.", "r2SCAN": 4.51, "PBEsol": 4.77, "RPBE": 3.63, "r2SCAN+rVV10": 5.11}, {"member": "(2 1 0)", "note": "From either of two starts, a single point for PBEsol's value kept under half the moments of the state that it repeats, so it may be another magnetic state's. r²SCAN gave the host's atoms at the faces moments of up to 0.12 μB, though the crystal isn't a magnet. It tends to overstate metals' magnetism.", "r2SCAN": 4.22, "PBEsol": 4.46, "RPBE": 3.33, "r2SCAN+rVV10": 4.85}], "agreement": {"margin": 0.03, "all methods": {"on_each_member's_sign": {"agree": 4, "disagree": 0}, "on_each_pair's_order": {"agree": 6, "disagree": 0}}, "PBEsol against r2SCAN": {"on_each_member's_sign": {"agree": 4, "disagree": 0}, "on_each_pair's_order": {"agree": 6, "disagree": 0}, "mean_difference": 0.245, "mean_absolute_difference_as_percent_of_the_mean_size": 5.7, "mean_absolute_difference_in_changes_between_members_as_percent_of_their_mean_size": 15.7}, "RPBE against r2SCAN": {"on_each_member's_sign": {"agree": 4, "disagree": 0}, "on_each_pair's_order": {"agree": 6, "disagree": 0}, "mean_difference": -0.875, "mean_absolute_difference_as_percent_of_the_mean_size": 20.5, "mean_absolute_difference_in_changes_between_members_as_percent_of_their_mean_size": 9.3}, "r2SCAN+rVV10 against r2SCAN": {"on_each_member's_sign": {"agree": 4, "disagree": 0}, "on_each_pair's_order": {"agree": 6, "disagree": 0}, "mean_difference": 0.603, "mean_absolute_difference_as_percent_of_the_mean_size": 14.1, "mean_absolute_difference_in_changes_between_members_as_percent_of_their_mean_size": 3.7}}}, {"quantity": "the rigid work of separation, in J/m²", "methods_and_checks": ["The work of separation is the energy to part the crystal at a cut, per unit area, and so is the sum of the two new faces' energies. The rigid one moves the two sides apart with no atom relaxed, and the traction is its slope with the opening. r²SCAN relaxed a member in VASP 6.6.1 (a patched build), and any other functional is a single point on its structures, strained to its own lattice but for HSE06 and r²SCAN+rVV10. The main method missed its check against published measurements, most of them taken from abstracts or at second hand: Griffith's toughness was off by 64% (1.3 MPa√m) at the median of 12 measured planes of metallic crystals, and too low in 9, as plastic flow adds to the real one, and the order was right in 60% of the pairs whose measurements differ by over 30%. The plane of lowest toughness was one that is seen to cleave most readily in 36 of 47 crystals."], "members": [{"member": "(1 1 1)", "note": "r²SCAN gave the host's atoms at the faces moments of up to 0.36 μB, though the crystal isn't a magnet. It tends to overstate metals' magnetism. From either of two starts, a single point for PBEsol's value kept under half the moments of the state that it repeats, so it may be another magnetic state's.", "r2SCAN": 9.43, "PBEsol": 9.72, "RPBE": 8.21, "r2SCAN+rVV10": 9.99}, {"member": "(1 0 0)", "r2SCAN": 3.61, "PBEsol": 3.72, "RPBE": 2.88, "r2SCAN+rVV10": 4.16}, {"member": "(1 1 0)", "note": "From either of two starts, a single point for PBEsol's value kept under half the moments of the state that it repeats, so it may be another magnetic state's. r²SCAN gave the host's atoms at the faces moments of up to 0.25 μB, though the crystal isn't a magnet. It tends to overstate metals' magnetism.", "r2SCAN": 6.0, "PBEsol": 6.33, "RPBE": 5.16, "r2SCAN+rVV10": 6.57}, {"member": "(2 1 0)", "note": "From either of two starts, a single point for PBEsol's value kept under half the moments of the state that it repeats, so it may be another magnetic state's. r²SCAN gave the host's atoms at the faces moments of up to 0.12 μB, though the crystal isn't a magnet. It tends to overstate metals' magnetism.", "r2SCAN": 5.19, "PBEsol": 5.5, "RPBE": 4.39, "r2SCAN+rVV10": 5.76}], "agreement": {"margin": 0.03, "all methods": {"on_each_member's_sign": {"agree": 4, "disagree": 0}, "on_each_pair's_order": {"agree": 6, "disagree": 0}}, "PBEsol against r2SCAN": {"on_each_member's_sign": {"agree": 4, "disagree": 0}, "on_each_pair's_order": {"agree": 6, "disagree": 0}, "mean_difference": 0.26, "mean_absolute_difference_as_percent_of_the_mean_size": 4.3, "mean_absolute_difference_in_changes_between_members_as_percent_of_their_mean_size": 3.7}, "RPBE against r2SCAN": {"on_each_member's_sign": {"agree": 4, "disagree": 0}, "on_each_pair's_order": {"agree": 6, "disagree": 0}, "mean_difference": -0.897, "mean_absolute_difference_as_percent_of_the_mean_size": 14.8, "mean_absolute_difference_in_changes_between_members_as_percent_of_their_mean_size": 8.3}, "r2SCAN+rVV10 against r2SCAN": {"on_each_member's_sign": {"agree": 4, "disagree": 0}, "on_each_pair's_order": {"agree": 6, "disagree": 0}, "mean_difference": 0.563, "mean_absolute_difference_as_percent_of_the_mean_size": 9.3, "mean_absolute_difference_in_changes_between_members_as_percent_of_their_mean_size": 0.4}}}, {"quantity": "the peak of the rigid traction, in GPa", "methods_and_checks": ["The work of separation is the energy to part the crystal at a cut, per unit area, and so is the sum of the two new faces' energies. The rigid one moves the two sides apart with no atom relaxed, and the traction is its slope with the opening. r²SCAN relaxed a member in VASP 6.6.1 (a patched build), and any other functional is a single point on its structures, strained to its own lattice but for HSE06 and r²SCAN+rVV10. The main method missed its check against published measurements, most of them taken from abstracts or at second hand: Griffith's toughness was off by 64% (1.3 MPa√m) at the median of 12 measured planes of metallic crystals, and too low in 9, as plastic flow adds to the real one, and the order was right in 60% of the pairs whose measurements differ by over 30%. The plane of lowest toughness was one that is seen to cleave most readily in 36 of 47 crystals."], "members": [{"member": "(1 1 1)", "note": "r²SCAN gave the host's atoms at the faces moments of up to 0.36 μB, though the crystal isn't a magnet. It tends to overstate metals' magnetism. From either of two starts, a single point for PBEsol's value kept under half the moments of the state that it repeats, so it may be another magnetic state's.", "r2SCAN": 54.7, "PBEsol": 56.6, "RPBE": 48.4, "r2SCAN+rVV10": 56.2}, {"member": "(1 0 0)", "r2SCAN": 29.4, "PBEsol": 30.9, "RPBE": 25.2, "r2SCAN+rVV10": 31.0}, {"member": "(1 1 0)", "note": "From either of two starts, a single point for PBEsol's value kept under half the moments of the state that it repeats, so it may be another magnetic state's. r²SCAN gave the host's atoms at the faces moments of up to 0.25 μB, though the crystal isn't a magnet. It tends to overstate metals' magnetism.", "r2SCAN": 40.6, "PBEsol": 42.0, "RPBE": 35.4, "r2SCAN+rVV10": 42.1}, {"member": "(2 1 0)", "note": "From either of two starts, a single point for PBEsol's value kept under half the moments of the state that it repeats, so it may be another magnetic state's. r²SCAN gave the host's atoms at the faces moments of up to 0.12 μB, though the crystal isn't a magnet. It tends to overstate metals' magnetism.", "r2SCAN": 36.3, "PBEsol": 37.7, "RPBE": 31.5, "r2SCAN+rVV10": 37.9}], "agreement": {"margin": 0.3, "all methods": {"on_each_member's_sign": {"agree": 4, "disagree": 0}, "on_each_pair's_order": {"agree": 6, "disagree": 0}}, "PBEsol against r2SCAN": {"on_each_member's_sign": {"agree": 4, "disagree": 0}, "on_each_pair's_order": {"agree": 6, "disagree": 0}, "mean_difference": 1.55, "mean_absolute_difference_as_percent_of_the_mean_size": 3.9, "mean_absolute_difference_in_changes_between_members_as_percent_of_their_mean_size": 2.0}, "RPBE against r2SCAN": {"on_each_member's_sign": {"agree": 4, "disagree": 0}, "on_each_pair's_order": {"agree": 6, "disagree": 0}, "mean_difference": -5.13, "mean_absolute_difference_as_percent_of_the_mean_size": 12.7, "mean_absolute_difference_in_changes_between_members_as_percent_of_their_mean_size": 8.4}, "r2SCAN+rVV10 against r2SCAN": {"on_each_member's_sign": {"agree": 4, "disagree": 0}, "on_each_pair's_order": {"agree": 6, "disagree": 0}, "mean_difference": 1.55, "mean_absolute_difference_as_percent_of_the_mean_size": 3.9, "mean_absolute_difference_in_changes_between_members_as_percent_of_their_mean_size": 0.5}}}, {"quantity": "Griffith's toughness at its least, in MPa√m", "methods_and_checks": ["The work of separation is the energy to part the crystal at a cut, per unit area, and so is the sum of the two new faces' energies. The rigid one moves the two sides apart with no atom relaxed, and the traction is its slope with the opening. r²SCAN relaxed a member in VASP 6.6.1 (a patched build), and any other functional is a single point on its structures, strained to its own lattice but for HSE06 and r²SCAN+rVV10. The main method missed its check against published measurements, most of them taken from abstracts or at second hand: Griffith's toughness was off by 64% (1.3 MPa√m) at the median of 12 measured planes of metallic crystals, and too low in 9, as plastic flow adds to the real one, and the order was right in 60% of the pairs whose measurements differ by over 30%. The plane of lowest toughness was one that is seen to cleave most readily in 36 of 47 crystals."], "members": [{"member": "(1 1 1)", "note": "r²SCAN gave the host's atoms at the faces moments of up to 0.36 μB, though the crystal isn't a magnet. It tends to overstate metals' magnetism. From either of two starts, a single point for PBEsol's value kept under half the moments of the state that it repeats, so it may be another magnetic state's.", "r2SCAN": 1.44}, {"member": "(1 0 0)", "r2SCAN": 1.17}, {"member": "(1 1 0)", "note": "From either of two starts, a single point for PBEsol's value kept under half the moments of the state that it repeats, so it may be another magnetic state's. r²SCAN gave the host's atoms at the faces moments of up to 0.25 μB, though the crystal isn't a magnet. It tends to overstate metals' magnetism.", "r2SCAN": 1.33}, {"member": "(2 1 0)", "note": "From either of two starts, a single point for PBEsol's value kept under half the moments of the state that it repeats, so it may be another magnetic state's. r²SCAN gave the host's atoms at the faces moments of up to 0.12 μB, though the crystal isn't a magnet. It tends to overstate metals' magnetism.", "r2SCAN": 1.31}]}]}